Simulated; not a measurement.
{"formula": "Ra2La2MgTi3O12", "space_group": "R-3m", "property": "relaxed structure and formation energy", "method": {"name": "r²SCAN", "program": "dft", "known_error": "On oxides and halides in our tests, it missed measured formation enthalpies by 0.07 eV per atom and volumes by 1% on average."}, "notes": ["A learned potential took the relaxation's first steps, and DFT finished it. No distortion of lower symmetry was looked for, except any that an order of spins or orbitals brings, so the crystal may be unstable against one.", "The values with spin–orbit coupling rest on a further run, with no atom moved. All the others leave it out.", "The hull is built from a list of measured and predicted phases of these elements, in the same method. Most of those were relaxed by a learned potential and then loosely by DFT, which in a few left the potential's cell as it was.", "In our tests the cohesive energies of 22 transition metals missed by 0.4 eV per atom on average, and a compound carries its elements' errors in proportion.", "A label such as Ti1 counts that element's sites, in the structure's order.", "Nearly all the compounds of Ra from which the hull is built are copies of like elements' compounds, so a missing competing phase is likelier than usual.", "Radium has no stable isotope, so this crystal is radioactive.", "The gap in r²SCAN is typically 20 to 30% too narrow, by our tests.", "With spin–orbit coupling a gap in r²SCAN is usually too narrow, so it needn't be nearer the real one than the gap without."], "values": {"formation_energy_eV_per_atom": -3.398, "energy_above_hull_meV_per_atom": 30, "cohesive_energy_eV_per_atom": 6.43, "band_gap_eV": 2.84, "gap_is_direct": true, "least_direct_gap_eV": 2.84, "density_g_per_cm3": 7.11, "volume_Å3_per_atom": 12.73, "magnetic_order": "none", "formation_energy_with_spin_orbit_eV_per_atom": -3.398, "band_gap_with_spin_orbit_eV": 2.71, "least_direct_gap_with_spin_orbit_eV": 2.71, "dimensions_of_bonding": 3, "is_polar": false, "nearest_neighbours_Å": {"Ti–O": 1.89, "Mg–O": 2.05, "La–O": 2.68, "Ra–O": 2.85}, "neighbours": {"Ra": "12 O (6 at 2.85, 3 at 2.90 and 3 at 2.91 Å) [RaO₁₂ cuboctahedron]", "La": "12 O (3 at 2.68, 3 at 2.73 and 6 at 2.85 Å) [LaO₁₂ cuboctahedron]", "Mg": "6 O at 2.05 Å [MgO₆ octahedron, angles 85 to 95°]", "Ti1 and Ti2": "6 O at 1.89 to 2.07 Å [TiO₆ octahedron]", "O1": "1 Ti at 1.89 Å, 1 Mg at 2.05 Å, 3 La (1 at 2.68 and 2 at 2.85 Å) and 1 Ra at 2.90 Å", "O2": "2 Ti at 1.99 and 2.07 Å (177° apart), 1 La at 2.73 Å and 3 Ra (2 at 2.85 and 1 at 2.91 Å)"}, "shortest_distances_of_other_pairs_Å": {"La–Ti": 3.28, "Ra–Mg": 3.39, "La–Mg": 3.47, "Ra–Ti": 3.48, "Mg–Ti": 3.94, "La–La": 3.97, "Ra–La": 4.0}, "lowest_mixture_of_other_formulas": [{"formula": "RaTiO3", "space_group": "Amm2", "share_of_atoms": 0.5, "formation_energy_eV_per_atom": -3.29, "structure_is_by_analogy": true}, {"formula": "La2MgTiO6", "space_group": "P2_1/c", "share_of_atoms": 0.5, "formation_energy_eV_per_atom": -3.567, "structure_is_from": "the Materials Project"}], "energy_above_that_mixture_meV_per_atom": 30}, "structure": {"cell": {"a": 5.69, "c": 27.246}, "sites": [["Ra", "6c", 0, 0, 0.1246], ["La", "6c", 0, 0, 0.3742], ["Mg", "3a", 0, 0, 0], ["Ti", "3b", 0, 0, 0.5], ["Ti", "6c", 0, 0, 0.2538], ["O", "18h", 0.1566, 0.8434, 0.7061], ["O", "18h", 0.1604, 0.8396, 0.4557]], "relaxed_in": "r²SCAN", "before_relaxation": {"source": "a guess, made by putting other elements into another crystal's structure, with its cell estimated from like compounds, by learned potentials and a fit to DFT's volumes", "space_group": "R-3m", "cell": {"a": 5.664, "c": 27.333}, "sites": [["Ra", "6c", 0, 0, 0.124], ["La", "6c", 0, 0, 0.3728], ["Mg", "3a", 0, 0, 0], ["Ti", "3b", 0, 0, 0.5], ["Ti", "6c", 0, 0, 0.2531], ["O", "18h", 0.1576, 0.8424, 0.7063], ["O", "18h", 0.1622, 0.8378, 0.4561]]}}, "notes_on_the_results": {"notes": ["Through its 12 O, Ra shares faces with 3 Ra, 3 La, 1 Mg and 7 Ti, and corners with 6 Ra and 6 La. Through its 12 O, La shares faces with 3 Ra, 3 La, 3 Mg and 5 Ti, and corners with 6 Ra and 6 La. Through its 6 O, Mg shares faces with 2 Ra and 6 La, and corners with 6 Ti. Through its 6 O, Ti1 shares faces with 6 Ra and 2 La, and corners with 6 Ti (Ti–O–Ti 177°). Through its 6 O, Ti2 shares faces with 4 Ra and 4 La, and corners with 3 Mg and 3 Ti (Ti–O–Ti 177°).", "The formation energy is relative to bcc Ra, double hcp La, hcp Mg, ω-Ti (lower in r²SCAN than its usual form) and O₂ molecules.", "Another structure of this formula, one built by analogy with a form of Ba₂La₂MgTi₃O₁₂, in space group P-1, lies 11 meV per atom below the crystal. That structure has a formation energy of −3.409 eV per atom and 12.8 Å³ per atom, and is listed with 60 atoms in its primitive cell. On its own mesh of k-points, that structure's gap is 2.3 eV in r²SCAN.", "The relaxed crystal is itself among the listed phases, one built by analogy with a form of Ba₂La₂MgTi₃O₁₂.", "No moments survive from a start with parallel spins.", "The band gap is direct, at Γ."]}, "run_times": {"relaxation_and_ground_state": ["The learned potential PET-MAD, first guess at the structure, which DFT may not use (20 atoms): 13 s on 4 vCPUs (AMD EPYC).", "r²SCAN single point, 3 runs (20 atoms): from 14 s (36 k-points) to 44 s (32 k-points, spin-polarised) on 4 vCPUs (Intel Xeon), summing to 89 s.", "r²SCAN relaxation (20 atoms, 32 k-points, 9 steps): 97 s on 4 vCPUs (Intel Xeon).", "r²SCAN single point with band energies (20 atoms, 32 k-points, bands at 46 k-points): 11 s on 16 vCPUs (Intel Xeon).", "r²SCAN single point with band energies (20 atoms, 32 k-points, bands at 4 k-points): 18 s on 4 vCPUs (Intel Xeon).", "r²SCAN+SOC single point with band energies, 2 runs (20 atoms, 36 k-points): 71 s (bands at 9 k-points) and 1.9 min (with a search for the band edges over many further k-points) on 16 vCPUs.", "Together these used 67 vCPU-minutes."]}}